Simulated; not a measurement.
{"formula": "C7H5BrO2", "space_group": "P2_1/c", "property": "electric field gradients and quadrupole couplings", "method": {"name": "r²SCAN+rVV10", "program": "dft", "known_error": "In our tests on 74 crystals, 83 quadrupole couplings of various elements lay typically 10% from the measured ones, and within 25% four times in five, though small ones can be far off."}, "notes": ["The gradients are for atoms at rest. Vzz is the tensor's principal value of largest size. A coupling is the size of eQVzz/h, for the isotope's tabulated quadrupole moment Q (Stone, IAEA, INDC(NDS)-0833, 2021). A site's number counts its element's sites in the structure's order.", "Our tests had no ²H. Where water or a CH₃, NH₃ or NH₄ group turns, a measured coupling is an average, and can be far smaller.", "The remaining notes are on the crystal's structure and ground state.", "In a crystal of molecules, the gap in r²SCAN+rVV10 was typically 35 to 45% narrower than by G₀W₀ in our tests."], "caution": "Some of these results are doubtful; see the notes after them.", "values": {"sites": {"C1": {"Vzz_1e21_V_per_m2": -3.43, "asymmetry": 0.65}, "C2": {"Vzz_1e21_V_per_m2": 3.73, "asymmetry": 0.81}, "C3": {"Vzz_1e21_V_per_m2": 2.85, "asymmetry": 0.17}, "C4": {"Vzz_1e21_V_per_m2": 2.01, "asymmetry": 0.76}, "C5": {"Vzz_1e21_V_per_m2": 3.15, "asymmetry": 0.22}, "C6": {"Vzz_1e21_V_per_m2": 3.49, "asymmetry": 0.16}, "C7": {"Vzz_1e21_V_per_m2": 3.14, "asymmetry": 0.1}, "H1": {"Vzz_1e21_V_per_m2": 2.17, "asymmetry": 0.18, "isotope": "2H", "quadrupole_coupling_size_MHz": 0.15, "highest_NQR_line_MHz": 0.119}, "H2": {"Vzz_1e21_V_per_m2": 2.83, "asymmetry": 0.06, "isotope": "2H", "quadrupole_coupling_size_MHz": 0.195, "highest_NQR_line_MHz": 0.15}, "H3": {"Vzz_1e21_V_per_m2": 2.87, "asymmetry": 0.06, "isotope": "2H", "quadrupole_coupling_size_MHz": 0.198, "highest_NQR_line_MHz": 0.152}, "H4": {"Vzz_1e21_V_per_m2": 2.82, "asymmetry": 0.04, "isotope": "2H", "quadrupole_coupling_size_MHz": 0.195, "highest_NQR_line_MHz": 0.148}, "H5": {"Vzz_1e21_V_per_m2": 2.84, "asymmetry": 0.06, "isotope": "2H", "quadrupole_coupling_size_MHz": 0.196, "highest_NQR_line_MHz": 0.15}, "O1": {"Vzz_1e21_V_per_m2": 12.4, "asymmetry": 0.16, "isotope": "17O", "quadrupole_coupling_size_MHz": 7.65, "highest_NQR_line_MHz": 2.28}, "O2": {"Vzz_1e21_V_per_m2": -13.0, "asymmetry": 0.42, "isotope": "17O", "quadrupole_coupling_size_MHz": 8.02, "highest_NQR_line_MHz": 2.33}, "Br": {"Vzz_1e21_V_per_m2": 73.5, "asymmetry": 0.11, "Vzz_axis": "towards a neighbouring C", "isotope": "79Br", "quadrupole_coupling_size_MHz": 549, "highest_NQR_line_MHz": 275}}}, "structure": {"cell": {"a": 5.896, "b": 4.645, "c": 25.014, "beta": 99.72}, "sites": [["C", "4e", 0.0293, 0.1836, 0.1646], ["C", "4e", 0.0499, 0.2029, 0.452], ["C", "4e", 0.079, 0.1037, 0.6295], ["C", "4e", 0.0942, -0.0197, 0.4129], ["C", "4e", 0.1868, 0.5578, 0.3408], ["C", "4e", 0.3122, 0.6452, 0.9193], ["C", "4e", 0.3575, 0.6454, 0.383], ["H", "4e", 0.1679, 0.5236, 0.5302], ["H", "4e", 0.2208, 0.1076, 0.8127], ["H", "4e", 0.2478, 0.4937, 0.1342], ["H", "4e", 0.444, 0.5786, 0.9525], ["H", "4e", 0.4748, 0.0445, 0.1123], ["O", "4e", 0.1553, 0.68, 0.558], ["O", "4e", 0.1972, 0.2298, 0.9911], ["Br", "4e", 0.2649, 0.0461, 0.2201]], "relaxed_in": "r²SCAN+rVV10", "starting_structure": "a measured one from the Crystallography Open Database"}, "ground_state": {"method": "r²SCAN+rVV10", "program": "dft", "energy_above_hull_meV_per_atom": 215, "magnetic_order": "none"}, "notes_on_the_results": {"notes": ["Among the atoms of Br, Vzz lies along 2 different directions.", "By Löwdin's projections, Br's p orbital along the axis of Vzz holds 1.20 electrons, and the two across it 1.94 each on average. These counts move charge from anions to cations, so they compare only between sites with like neighbours, and to about 0.03 electron. In our tests such counts followed large changes of a gradient, but not always those of about 10%.", "Where the asymmetry is near 1, Vzz's sign and axis say little."]}, "run_times": {"this_property": ["r²SCAN+rVV10 single point with electric field gradients (60 atoms, 60 k-points): 25 s on 16 vCPUs (Intel Xeon).", "r²SCAN+rVV10 single point (60 atoms, 60 k-points): 46 s on 16 vCPUs (Intel Xeon).", "Together these used 19 vCPU-minutes."]}}